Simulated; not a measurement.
{"formula": "BOS", "space_group": "P1", "property": "effective masses", "method": {"name": "r²SCAN+rVV10 without spin–orbit coupling or phonons, as the bare bands' conductivity masses, averaged over each edge's carriers at 300 K", "program": "The DFT code and BoltzTraP2 26.3.1", "known_error": "In our tests against HSE06 with spin–orbit coupling, r²SCAN's mean masses were 8% off for the electrons of 12 semiconductors and 13% off for the holes of nine, which were mostly too light."}, "notes": ["A carrier's mass is the harmonic mean over directions.", "The distance to the next band is the least at one k-point, among the states within 0.1 eV of the edge.", "Coordinates of k are in the reciprocal axes of the conventional cell.", "The remaining notes are on the crystal's structure and ground state.", "The gap in r²SCAN+rVV10 is typically 20 to 30% too narrow, by our tests."], "values": {"electron_mass_mₑ": 0.39, "electron_masses_by_direction_mₑ": {"along a": 0.13, "at 12° from the normal to the ab plane": 39, "at 22° from the normal to the ac plane": 49}, "electron_density_of_states_mass_mₑ": 5.5, "effective_density_of_conduction_states_at_300_K_per_cm3": 3.3e+20, "conduction_bottom_at": "zone-boundary point k = (0.5, 0, 0)", "distance_to_the_next_conduction_band_eV": 2.61, "hole_mass_mₑ": 0.86, "hole_masses_by_direction_mₑ": {"at 18° from a": 0.62, "at 19° from the normal to the ac plane": 0.74, "at 4° from the normal to the ab plane": 1.9}, "hole_density_of_states_mass_mₑ": 0.93, "effective_density_of_valence_states_at_300_K_per_cm3": 2.2e+19, "valence_top_at": "zone-boundary point k = (0, 0.5, 0)", "distance_to_the_next_valence_band_eV": 2.86}, "structure": {"cell": {"a": 4.813, "b": 4.679, "c": 4.582, "alpha": 97.97, "beta": 90.91, "gamma": 119.95}, "sites": [["B", "1a", 0, 0, 0], ["B", "1a", 0.4852, 0.9869, 0.0097], ["O", "1a", 0.3046, 0.1169, 0.1315], ["O", "1a", 0.7969, 0.1023, 0.1164], ["S", "1a", 0.2837, 0.6458, 0.6926], ["S", "1a", 0.8724, 0.684, 0.6637]], "relaxed_in": "r²SCAN+rVV10", "starting_structure": "a calculated one from the Alexandria database"}, "ground_state": {"method": "r²SCAN+rVV10", "program": "dft", "energy_above_hull_meV_per_atom": 87, "magnetic_order": "none"}, "run_times": {"this_property": ["r²SCAN+rVV10 single point with band energies, 4 runs (6 atoms, 5×5×5 k-mesh): from 6 s (bands at 316 k-points) to 7 s (bands at 320 k-points) on 16 vCPUs (AMD EPYC), summing to 26 s.", "r²SCAN+rVV10 single point with band energies, 2 runs (6 atoms, 5×5×5 k-mesh): 8 s (bands at 1 k-point) and 15 s (bands at 178 k-points) on 4 vCPUs (AMD EPYC).", "BoltzTraP2, band interpolation and Boltzmann transport (6 atoms, 2 bands, 769 irreducible k-points): 19 s on 4 vCPUs (AMD EPYC).", "Together these used 9.7 vCPU-minutes."]}}